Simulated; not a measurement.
{"material": "Mo₃Si on 3C-SiC(001)", "family": "contacts to silicon carbide", "design": {"semiconductor": "3C-SiC", "face": "(001)", "contact": "Mo3Si"}, "name": "Mo₃Si on 3C-SiC(001)", "semiconductor": "3C-SiC", "semiconductor_face": "(001)", "contact": "Mo3Si", "contact_structure": "A15", "contact_space_group": "Pm-3n", "spin": "none, so any magnetic order is left out", "terminating_element": null, "segregated_element": null, "method": "Periodic cells of alternating semiconductor and contact, each with two interfaces and its own orientation of the contact, which takes the strain. The learned potential PET-MAD chose each cell's endings and arrangement. Our DFT code then relaxed all but the semiconductor's middle in r²SCAN (PAW, 480 eV). A barrier joins r²SCAN's Fermi level to the bulk's HSE06 band edges through the electrostatic potential in that middle, with spin–orbit coupling in the valence edge. It and the interface energy are means of the cell's two interfaces. The interface energy is against the bulk semiconductor and the strained contact, whose strain energy is the learned potential's, at the chemical potentials given, which are in the middle of any range that is left free, and against the pure element for any added atoms. That with no reservoir has each cell at the potentials that favour it least, of those that the two crystals allow. A relaxation has settled once its forces are under 0.12 eV/Å and the next step promises under 0.03 eV, or once they are under 0.35 eV/Å and two steps have gained under 0.03 eV.", "check_against_measurements": {"summary": "This method failed its comparison with measurements on such contacts. Against 8 published barriers of cleanly laid or reacted contacts on bare 6H-SiC, it was 0.39 eV off (root mean square), and 0.18 eV too high on average. Seven more, on oxygen-covered 3C-SiC, were 0.71 eV too low. Over all 15, the difference between two contacts was 0.51 eV off, which is worse than the 0.41 eV of predicting none, and had the right sign in only 12 of 23 pairs that differ by 0.2 eV or more. Most compounds, and interface energies, are unchecked. The calculated gaps are 0.11 to 0.14 eV under the measured ones in Hara's thesis (Kyoto University). So these values are this method's, and aren't known to be a real contact's.", "properties": {}}, "notes": ["with one cell, the barrier is that of the arrangement found, and another search could give a different one", "every interface is clean and at 0 K; the search lets the outer 3 to 4 Å of each crystal mix, which for a reactive metal can take up most or all of the contact, as that may be only 11 Å thick", "the search is short and can miss the lowest arrangement, and the barriers have no image lowering or band bending", "the k-mesh is shifted to leave out the zone's centre, so states at a band's very edge aren't sampled; a negative barrier means that the Fermi level lies in the band, and its size is rough", "VASP supplied the band edges' small steps from the k-mesh to the true extrema, and the spin–orbit shift"], "electron_barrier_eV": 0.43, "hole_barrier_eV": 1.79, "hse06_band_gap_eV": 2.22, "interface_energy_J_per_m2": 2.53, "interface_energy_with_no_reservoir_J_per_m2": 2.87, "values_are": "means over the cells", "cells_without_a_result": 0, "barrier_standard_error_eV": 0.27, "barrier_standard_error_is": "from the 0.27 eV by which such a contact's cells usually scatter", "chemical_potentials_against_the_elements_eV": {"Si": -0.36, "C": -0.36, "Mo": -0.32}, "cells": [{"contact_face": "(100)", "contact_strains_percent": [-0.3, -0.3], "area_angstrom2": 47.4, "formula": "C45Mo34Si62", "electron_barrier_eV": 0.43, "hole_barrier_eV": 1.79, "interface_energy_J_per_m2": 2.53, "k_mesh": [4, 4, 1], "largest_force_eV_per_angstrom": 0.097, "relaxation_settled": true, "thickest_mixed_layer_angstrom": 0.0, "contact_atoms": 46, "contact_atoms_over_3.6_angstrom_from_the_semiconductors": 30, "structure_from_the_learned_potential": {"lattice_angstrom": [[3.079, 6.157, 0.0], [-6.157, 3.079, 0.0], [-1.549, 1.516, 35.921]], "species": ["Mo", "Mo", "Si", "Si", "Mo", "Mo", "Mo", "Mo", "Mo", "Mo", "Si", "Si", "Mo", "Mo", "Si", "Si", "Si", "Si", "Si", "C", "C", "C", "C", "C", "Si", "Si", "Si", "Si", "Si", "C", "C", "C", "C", "C", "Si", "Si", "Si", "Si", "Si", "C", "C", "C", "C", "C", "Si", "Si", "Si", "Si", "Si", "C", "C", "C", "C", "C", "Si", "Si", "Si", "Si", "Si", "C", "C", "C", "C", "C", "Si", "Si", "Si", "Si", "Si", "C", "C", "C", "C", "C", "Si", "Si", "Si", "Si", "Si", "C", "C", "C", "C", "C", "Si", "Si", "Si", "Si", "Si", "C", "C", "C", "C", "C", "Si", "Si", "Si", "Si", "Si", "C", "C", "C", "C", "C", "Si", "Si", "Si", "Si", "Si", "Mo", "Mo", "Si", "Si", "Mo", "Mo", "Mo", "Mo", "Mo", "Mo", "Mo", "Mo", "Si", "Si", "Mo", "Mo", "Mo", "Mo", "Si", "Si", "Mo", "Mo", "Mo", "Mo", "Mo", "Mo", "Si", "Si", "Mo", "Mo", "Mo", "Mo"], "cartesian_positions_angstrom": [[-0.373, 7.344, -14.882], [0.372, 5.009, -14.885], [-0.77, 0.784, -14.871], [-2.308, 5.416, -14.868], [-4.234, 3.487, -14.87], [1.156, 2.71, -14.867], [-1.54, 3.099, -13.491], [-3.078, 7.718, -13.463], [1.136, 6.541, -12.542], [-1.139, 5.814, -12.538], [0.747, 3.859, -12.481], [-3.83, 2.338, -12.48], [0.351, 1.241, -12.474], [-3.426, 4.946, -12.469], [-1.257, 1.524, -10.376], [-1.828, 4.646, -10.376], [-1.891, 7.668, -10.345], [1.891, 4.649, -10.343], [-4.622, 4.623, -10.267], [-1.54, 3.085, -9.334], [1.569, 6.176, -9.251], [-1.569, 6.146, -9.248], [1.535, 3.119, -9.235], [-4.614, 3.047, -9.239], [0.0, 6.16, -8.21], [-3.072, 3.046, -8.192], [-0.008, 3.12, -8.191], [-6.147, 3.086, -8.136], [-3.088, 6.159, -8.134], [0.008, 7.685, -7.092], [-0.009, 4.636, -7.092], [-3.078, 4.595, -7.09], [-0.002, 1.568, -7.09], [-3.08, 7.701, -7.056], [-4.619, 4.62, -5.993], [-1.541, 4.618, -5.992], [-1.538, 1.543, -5.992], [-1.532, 7.696, -5.987], [1.531, 4.622, -5.986], [-4.618, 3.081, -4.902], [1.538, 3.08, -4.902], [1.538, 6.162, -4.9], [-1.54, 3.08, -4.902], [-1.539, 6.156, -4.901], [0.0, 6.157, -3.81], [-3.079, 3.079, -3.81], [-3.079, 6.157, -3.81], [0.0, 0.0, -3.81], [0.0, 3.079, -3.81], [-3.079, 1.539, -2.721], [-3.079, 4.618, -2.721], [-3.079, 7.696, -2.721], [0.0, 1.539, -2.721], [0.0, 4.618, -2.721], [1.539, 4.618, -1.633], [-1.539, 1.539, -1.633], [-1.539, 4.618, -1.633], [-1.539, 7.696, -1.633], [-4.618, 4.618, -1.633], [1.539, 6.157, -0.544], [-1.539, 3.079, -0.544], [-1.539, 6.157, -0.544], [-4.618, 3.079, -0.544], [1.539, 3.079, -0.544], [-3.079, 6.157, 0.544], [0.0, 0.0, 0.544], [0.0, 3.079, 0.544], [0.0, 6.157, 0.544], [-3.079, 3.079, 0.544], [-3.079, 7.696, 1.633], [0.0, 1.539, 1.633], [0.0, 4.618, 1.633], [-3.079, 1.539, 1.633], [-3.079, 4.618, 1.633], [-1.539, 4.618, 2.721], [-1.539, 7.696, 2.721], [-4.618, 4.618, 2.721], [1.539, 4.618, 2.721], [-1.539, 1.539, 2.721], [-1.539, 6.157, 3.81], [-4.618, 3.079, 3.81], [1.539, 3.079, 3.81], [1.539, 6.157, 3.81], [-1.539, 3.079, 3.81], [0.0, 3.076, 4.901], [0.001, 6.154, 4.901], [-3.08, 3.069, 4.895], [-3.076, 6.162, 4.895], [-0.0, -0.001, 4.901], [-3.079, 4.615, 5.964], [0.026, 4.616, 5.998], [-0.026, 1.536, 5.999], [-0.014, 7.686, 6.0], [-3.064, 7.703, 6.0], [-1.537, 4.603, 7.043], [-4.619, 4.624, 7.044], [1.577, 4.622, 7.1], [-1.576, 1.528, 7.099], [-1.539, 7.693, 7.117], [-4.58, 6.158, 8.145], [-1.577, 3.07, 8.144], [-1.523, 6.122, 8.156], [-4.633, 3.105, 8.158], [1.538, 6.154, 8.241], [0.0, 3.075, 9.174], [-3.044, 5.801, 9.251], [-3.109, 3.426, 9.253], [-0.02, 5.865, 9.282], [0.02, 0.291, 9.282], [-0.317, 4.26, 11.382], [0.308, 1.884, 11.384], [-2.312, 2.285, 11.389], [-3.866, 6.943, 11.394], [-1.189, 6.549, 11.442], [-4.989, 2.67, 11.449], [-3.087, 4.613, 12.367], [1.533, 6.156, 12.396], [1.14, 3.457, 13.776], [-1.162, 2.689, 13.774], [-3.462, 1.907, 13.788], [-2.717, 7.318, 13.79], [-0.785, 5.386, 13.776], [-5.389, 3.845, 13.777], [-3.087, 4.614, 14.9], [1.531, 6.153, 14.922], [-0.392, 4.229, 16.195], [-5.011, 2.69, 16.195], [-2.316, 2.309, 16.202], [-3.859, 6.922, 16.203], [-1.164, 6.539, 16.195], [0.373, 1.921, 16.195], [-3.088, 4.614, 17.408], [1.53, 6.153, 17.42], [-1.167, 2.691, 18.634], [-2.706, 7.307, 18.633], [-0.776, 5.383, 18.626], [-5.4, 3.847, 18.626], [1.142, 3.456, 18.635], [-3.476, 1.917, 18.634], [-3.088, 4.615, 19.904], [1.53, 6.154, 19.927]]}, "structure_relaxed_in_r2scan": {"lattice_angstrom": [[3.079, 6.157, 0.0], [-6.157, 3.079, 0.0], [-1.547, 1.526, 35.8]], "species": ["Mo", "Mo", "Si", "Si", "Mo", "Mo", "Mo", "Mo", "Mo", "Mo", "Si", "Si", "Mo", "Mo", "Si", "Si", "Si", "Si", "Si", "C", "C", "C", "C", "C", "Si", "Si", "Si", "Si", "Si", "C", "C", "C", "C", "C", "Si", "Si", "Si", "Si", "Si", "C", "C", "C", "C", "C", "Si", "Si", "Si", "Si", "Si", "C", "C", "C", "C", "C", "Si", "Si", "Si", "Si", "Si", "C", "C", "C", "C", "C", "Si", "Si", "Si", "Si", "Si", "C", "C", "C", "C", "C", "Si", "Si", "Si", "Si", "Si", "C", "C", "C", "C", "C", "Si", "Si", "Si", "Si", "Si", "C", "C", "C", "C", "C", "Si", "Si", "Si", "Si", "Si", "C", "C", "C", "C", "C", "Si", "Si", "Si", "Si", "Si", "Mo", "Mo", "Si", "Si", "Mo", "Mo", "Mo", "Mo", "Mo", "Mo", "Mo", "Mo", "Si", "Si", "Mo", "Mo", "Mo", "Mo", "Si", "Si", "Mo", "Mo", "Mo", "Mo", "Mo", "Mo", "Si", "Si", "Mo", "Mo", "Mo", "Mo"], "cartesian_positions_angstrom": [[-0.382, 7.338, -14.828], [0.383, 4.996, -14.826], [-0.77, 0.778, -14.824], [-2.307, 5.4, -14.822], [-4.23, 3.471, -14.821], [1.153, 2.707, -14.819], [-1.538, 3.088, -13.386], [-3.079, 7.707, -13.32], [1.148, 6.538, -12.513], [-1.148, 5.799, -12.509], [0.735, 3.845, -12.458], [-3.815, 2.33, -12.462], [0.352, 1.228, -12.451], [-3.428, 4.945, -12.451], [-1.233, 1.525, -10.373], [-1.847, 4.639, -10.373], [-1.884, 7.675, -10.347], [1.882, 4.643, -10.346], [-4.617, 4.621, -10.252], [-1.54, 3.081, -9.34], [1.565, 6.175, -9.249], [-1.565, 6.144, -9.249], [1.539, 3.117, -9.226], [-4.617, 3.045, -9.228], [-0.0, 6.159, -8.206], [-3.069, 3.039, -8.191], [-0.01, 3.122, -8.191], [-6.151, 3.08, -8.131], [-3.085, 6.159, -8.13], [0.009, 7.684, -7.088], [-0.009, 4.634, -7.087], [-3.078, 4.595, -7.09], [-0.002, 1.565, -7.09], [-3.078, 7.698, -7.052], [-4.618, 4.618, -5.995], [-1.541, 4.619, -5.993], [-1.538, 1.541, -5.993], [-1.53, 7.696, -5.986], [1.53, 4.62, -5.985], [-4.617, 3.08, -4.901], [1.539, 3.078, -4.901], [1.539, 6.16, -4.899], [-1.539, 3.08, -4.901], [-1.539, 6.156, -4.899], [0.0, 6.157, -3.81], [-3.079, 3.079, -3.81], [-3.079, 6.157, -3.81], [0.0, 0.0, -3.81], [0.0, 3.079, -3.81], [-3.079, 1.539, -2.721], [-3.079, 4.618, -2.721], [-3.079, 7.696, -2.721], [0.0, 1.539, -2.721], [0.0, 4.618, -2.721], [1.539, 4.618, -1.633], [-1.539, 1.539, -1.633], [-1.539, 4.618, -1.633], [-1.539, 7.696, -1.633], [-4.618, 4.618, -1.633], [1.539, 6.157, -0.544], [-1.539, 3.079, -0.544], [-1.539, 6.157, -0.544], [-4.618, 3.079, -0.544], [1.539, 3.079, -0.544], [-3.079, 6.157, 0.544], [0.0, 0.0, 0.544], [0.0, 3.079, 0.544], [0.0, 6.157, 0.544], [-3.079, 3.079, 0.544], [-3.079, 7.696, 1.633], [0.0, 1.539, 1.633], [0.0, 4.618, 1.633], [-3.079, 1.539, 1.633], [-3.079, 4.618, 1.633], [-1.539, 4.618, 2.721], [-1.539, 7.696, 2.721], [-4.618, 4.618, 2.721], [1.539, 4.618, 2.721], [-1.539, 1.539, 2.721], [-1.539, 6.157, 3.81], [-4.618, 3.079, 3.81], [1.539, 3.079, 3.81], [1.539, 6.157, 3.81], [-1.539, 3.079, 3.81], [-0.0, 3.078, 4.904], [-0.0, 6.156, 4.903], [-3.08, 3.07, 4.897], [-3.077, 6.166, 4.897], [0.0, 0.001, 4.903], [-3.079, 4.618, 5.965], [0.024, 4.619, 6.0], [-0.024, 1.538, 6.0], [-0.014, 7.687, 5.999], [-3.065, 7.705, 5.999], [-1.539, 4.611, 7.043], [-4.619, 4.624, 7.043], [1.58, 4.627, 7.104], [-1.58, 1.528, 7.104], [-1.54, 7.696, 7.118], [-4.582, 6.157, 8.141], [-1.575, 3.077, 8.14], [-1.524, 6.131, 8.161], [-4.634, 3.104, 8.162], [1.538, 6.156, 8.255], [-0.001, 3.078, 9.168], [-3.054, 5.813, 9.26], [-3.102, 3.421, 9.259], [-0.021, 5.85, 9.289], [0.019, 0.304, 9.288], [-0.323, 4.266, 11.371], [0.314, 1.888, 11.371], [-2.304, 2.274, 11.38], [-3.864, 6.956, 11.382], [-1.178, 6.545, 11.43], [-4.993, 2.686, 11.433], [-3.085, 4.615, 12.251], [1.534, 6.155, 12.309], [1.15, 3.463, 13.743], [-1.164, 2.69, 13.742], [-3.453, 1.919, 13.749], [-2.717, 7.312, 13.751], [-0.778, 5.387, 13.746], [-5.393, 3.844, 13.747], [-3.085, 4.615, 14.821], [1.532, 6.154, 14.842], [-0.392, 4.249, 16.166], [-5.008, 2.713, 16.156], [-2.318, 2.307, 16.138], [-3.853, 6.923, 16.138], [-1.162, 6.517, 16.156], [0.378, 1.903, 16.166], [-3.085, 4.615, 17.354], [1.532, 6.154, 17.372], [-1.181, 2.69, 18.559], [-2.724, 7.31, 18.569], [-0.776, 5.387, 18.588], [-5.396, 3.843, 18.587], [1.166, 3.461, 18.56], [-3.448, 1.92, 18.57], [-3.086, 4.615, 19.883], [1.532, 6.154, 19.906]]}}], "notes_on_the_results": {"notes": ["the search could add or remove atoms at the chemical potentials given, as if from a reservoir, and the interface energy includes what that gained; had the two crystals been their only source, with pure elements left over, the same cells would give 2.87 J/m², or less if those elements reacted in turn"]}, "run_times": ["structure search with the learned potential PET-MAD (141 atoms): 996 s on 16 vCPUs (AMD EPYC).", "r²SCAN relaxation in our DFT code (141 atoms): 97 s on 16 vCPUs (AMD EPYC).", "r²SCAN single point in our DFT code (141 atoms): 396 s on 16 vCPUs (Intel Xeon)."]}